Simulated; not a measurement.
{"formula": "C10H22MgO2", "space_group": "C2/c", "property": "phonon spectrum", "method": {"name": "harmonic phonons by finite displacements in r²SCAN+rVV10", "program": "The DFT code for the forces and phonopy 4.13 for the interpolation, with our own scripts for the force constants and sums", "known_error": "In our tests of r²SCAN on insulators without moments, the highest optical frequency at Γ, without any longitudinal shift, was typically 1.3% from the measured one (91 crystals) and the entropy at 298 K 1.2% (62), with nine in ten within about 6 and 4%, but one soft polar mode was 30% too low."}, "notes": ["The force constants are from frozen waves at 6 distinct wavevectors, on a superlattice that is at least 14 Å across.", "The LO–TO splitting is from Born charges and ε∞ found by perturbation theory with r²SCAN.", "The sums over the modes are given whether or not the crystal survives to each temperature, and leave out anharmonicity and thermal expansion.", "An instability between the calculated wavevectors could be missed, as could a weak one to a uniform strain.", "The Debye temperature is that of a Debye spectrum with the same mean frequency, and can lie far from the usual one, which rests on the sound waves.", "The dispersion's lines are in the reciprocal axes of the conventional cell, and run from Γ up to the wave that doubles the primitive cell. A point with * is interpolated, which is least sure for the lowest branches, and can make a real mode imaginary. At ζ = 0 the longitudinal modes have their shift for that direction. Only the lowest and the highest modes are listed, and … stands for the rest.", "Wavevectors q are in the reciprocal axes of the conventional cell.", "The remaining notes are on the crystal's structure and ground state.", "The gap in r²SCAN+rVV10 is typically 20 to 30% too narrow, by our tests."], "caution": "Some of these results are doubtful; see the notes after them.", "values": {"has_imaginary_modes": null, "highest_frequency_cm-1": 3119, "optical_frequencies_at_gamma_cm-1": [35, 44, 56, 62, 72, 76, 79, 84, 88, 93, 96, 106, 112, 116, 118, 131, 131, 135, 143, 145, 154, 155, 168, 172, 172, 174, 177, 184, 190, 196, 216, 257, 263, 268, 276, 277, 280, 282, 282, 283, 286, 292, 300, 303, 309, 331, 334, 379, 382, 382, 384, 426, 427, 454, 458, 483, 484, 489, 494, 520, 523, 611, 614, 829, 832, 843, 844, 859, 861, 863, 869, 870, 877, 892, 892, 904, 907, 910, 912, 919, 922, 923, 924, 982, 982, 985, 986, 1016, 1020, 1050, 1050, 1062, 1064, 1066, 1066, 1067, 1070, 1072, 1074, 1104, 1104, 1128, 1130, 1132, 1137, 1138, 1140, 1175, 1176, 1179, 1181, 1238, 1240, 1275, 1275, 1319, 1321, 1324, 1326, 1326, 1329, 1333, 1334, 1354, 1355, 1367, 1369, 1370, 1372, 1378, 1386, 1388, 1393, 1395, 1396, 1398, 1400, 1416, 1417, 1451, 1452, 1455, 1457, 1459, 1459, 1459, 1463, 1464, 1467, 1468, 1468, 1472, 1478, 1480, 1480, 1488, 1489, 1491, 1494, 1500, 1502, 1503, 1506, 2871, 2872, 2875, 2875, 2882, 2882, 2884, 2884, 2936, 2937, 2937, 2937, 2963, 2963, 2964, 2965, 2976, 2977, 2985, 2986, 3023, 3023, 3024, 3025, 3038, 3039, 3039, 3040, 3044, 3045, 3046, 3046, 3046, 3047, 3047, 3047, 3114, 3114, 3115, 3115, 3119, 3119, 3119, 3119], "frequencies_at_zone_boundary_cm-1": {"q = (1, 0, 0)": [28, 47, 50, 51, 55, 67, 69, 75, 75, 83, 87, 87, 88, 90, 107, 108, 117, 120, 120, 131, 132, 137, 142, 145, 149, 168, 168, 169, 174, 185, 188, 201, 204, 208, 246, 248, 272, 273, 277, 277, 282, 284, 289, 291, 293, 302, 305, 309, 332, 336, 374, 377, 385, 388, 426, 428, 454, 458, 483, 483, 489, 494, 526, 530, 611, 613, 829, 834, 844, 844, 860, 860, 864, 868, 871, 878, 889, 890, 908, 911, 911, 912, 919, 920, 924, 929, 982, 982, 985, 986, 1016, 1020, 1050, 1051, 1062, 1064, 1065, 1066, 1068, 1070, 1073, 1079, 1104, 1105, 1127, 1132, 1133, 1134, 1137, 1140, 1175, 1177, 1178, 1181, 1239, 1239, 1276, 1277, 1321, 1322, 1323, 1324, 1326, 1326, 1334, 1337, 1354, 1356, 1366, 1368, 1370, 1370, 1383, 1388, 1388, 1394, 1395, 1395, 1396, 1396, 1416, 1417, 1451, 1453, 1454, 1455, 1457, 1459, 1459, 1464, 1464, 1466, 1467, 1472, 1475, 1475, 1476, 1476, 1491, 1491, 1492, 1494, 1500, 1502, 1505, 1508, 2871, 2873, 2874, 2875, 2881, 2882, 2886, 2887, 2935, 2936, 2938, 2939, 2963, 2963, 2964, 2965, 2977, 2977, 2985, 2987, 3023, 3023, 3025, 3025, 3039, 3039, 3039, 3040, 3044, 3044, 3045, 3046, 3046, 3047, 3048, 3048, 3114, 3114, 3114, 3114, 3119, 3119, 3119, 3119], "q = (0, 0, 1/2)": [32, 32, 39, 39, 53, 53, 66, 66, 73, 73, 77, 77, 99, 99, 108, 108, 121, 121, 130, 130, 140, 140, 146, 146, 156, 156, 174, 174, 176, 176, 190, 190, 208, 208, 260, 260, 272, 272, 277, 277, 280, 280, 286, 286, 298, 298, 308, 308, 335, 335, 381, 381, 383, 383, 427, 427, 456, 456, 483, 483, 492, 492, 523, 523, 614, 614, 831, 831, 844, 844, 863, 863, 865, 865, 875, 875, 892, 892, 905, 905, 912, 912, 920, 920, 924, 924, 982, 982, 985, 985, 1018, 1018, 1050, 1050, 1063, 1063, 1066, 1066, 1068, 1068, 1074, 1074, 1104, 1104, 1130, 1130, 1132, 1132, 1140, 1140, 1177, 1177, 1178, 1178, 1239, 1239, 1276, 1276, 1320, 1320, 1324, 1324, 1328, 1328, 1333, 1333, 1355, 1355, 1368, 1368, 1370, 1370, 1383, 1383, 1391, 1391, 1395, 1395, 1399, 1399, 1417, 1417, 1451, 1451, 1456, 1456, 1459, 1459, 1462, 1462, 1464, 1464, 1468, 1468, 1476, 1476, 1480, 1480, 1488, 1488, 1492, 1492, 1501, 1501, 1505, 1505, 2872, 2872, 2875, 2875, 2882, 2882, 2884, 2884, 2937, 2937, 2937, 2937, 2963, 2963, 2965, 2965, 2977, 2977, 2985, 2985, 3023, 3023, 3025, 3025, 3038, 3038, 3040, 3040, 3044, 3044, 3046, 3046, 3046, 3046, 3047, 3047, 3114, 3114, 3115, 3115, 3119, 3119, 3119, 3119], "q = (1/2, 1/2, 1/2)": [41, 45, 51, 61, 64, 64, 66, 68, 74, 75, 84, 87, 88, 95, 102, 108, 112, 116, 123, 129, 130, 137, 138, 147, 158, 164, 174, 176, 177, 177, 188, 188, 198, 216, 254, 254, 272, 273, 278, 278, 281, 284, 290, 290, 294, 294, 306, 308, 336, 337, 377, 377, 385, 386, 426, 427, 455, 456, 483, 484, 492, 492, 523, 524, 611, 612, 831, 832, 844, 844, 863, 864, 865, 865, 872, 874, 889, 892, 907, 908, 911, 913, 920, 921, 922, 927, 983, 983, 984, 985, 1017, 1019, 1050, 1051, 1063, 1063, 1066, 1067, 1067, 1068, 1072, 1073, 1104, 1105, 1132, 1132, 1133, 1133, 1139, 1139, 1177, 1178, 1179, 1179, 1239, 1240, 1276, 1276, 1322, 1323, 1324, 1325, 1326, 1326, 1333, 1336, 1354, 1355, 1367, 1369, 1370, 1371, 1385, 1386, 1388, 1390, 1395, 1396, 1396, 1397, 1417, 1418, 1450, 1452, 1454, 1455, 1457, 1457, 1460, 1462, 1464, 1465, 1468, 1470, 1474, 1474, 1476, 1481, 1489, 1491, 1492, 1493, 1504, 1505, 1505, 1506, 2872, 2873, 2875, 2876, 2883, 2883, 2885, 2886, 2936, 2936, 2937, 2938, 2963, 2963, 2964, 2964, 2977, 2977, 2985, 2986, 3023, 3023, 3025, 3025, 3039, 3040, 3040, 3040, 3044, 3044, 3045, 3045, 3047, 3047, 3047, 3048, 3114, 3114, 3114, 3115, 3119, 3119, 3119, 3119], "q = (1/2, 1/2, 0)": [44, 46, 51, 58, 59, 62, 65, 69, 74, 75, 81, 84, 92, 96, 102, 105, 106, 122, 124, 133, 133, 133, 140, 149, 156, 162, 164, 173, 177, 184, 187, 192, 209, 212, 252, 256, 272, 276, 277, 278, 280, 282, 289, 291, 294, 296, 297, 314, 332, 344, 375, 379, 384, 388, 426, 428, 455, 457, 483, 484, 490, 493, 523, 524, 611, 612, 829, 834, 844, 844, 860, 864, 864, 868, 869, 878, 889, 892, 905, 909, 912, 913, 919, 920, 925, 926, 983, 984, 984, 985, 1016, 1020, 1050, 1051, 1062, 1063, 1064, 1066, 1069, 1069, 1072, 1073, 1104, 1105, 1130, 1131, 1134, 1134, 1138, 1140, 1175, 1177, 1180, 1180, 1239, 1240, 1275, 1277, 1322, 1323, 1323, 1325, 1325, 1327, 1333, 1336, 1354, 1356, 1368, 1369, 1370, 1371, 1383, 1388, 1389, 1392, 1392, 1395, 1397, 1398, 1417, 1419, 1451, 1452, 1454, 1455, 1457, 1457, 1461, 1461, 1463, 1465, 1469, 1470, 1472, 1476, 1476, 1482, 1489, 1490, 1492, 1494, 1504, 1504, 1506, 1507, 2872, 2873, 2875, 2876, 2883, 2883, 2884, 2887, 2936, 2936, 2937, 2937, 2962, 2963, 2964, 2964, 2977, 2977, 2986, 2986, 3023, 3023, 3025, 3025, 3039, 3040, 3040, 3040, 3044, 3044, 3045, 3045, 3047, 3047, 3047, 3048, 3114, 3114, 3114, 3115, 3119, 3119, 3119, 3119], "q = (1, 0, 1/2)": [48, 48, 56, 56, 60, 60, 73, 73, 78, 78, 85, 85, 100, 100, 100, 100, 113, 113, 126, 126, 135, 135, 143, 143, 162, 162, 170, 170, 181, 181, 188, 188, 208, 208, 247, 247, 273, 273, 278, 278, 280, 280, 289, 289, 302, 302, 306, 306, 334, 334, 375, 375, 387, 387, 427, 427, 456, 456, 483, 483, 491, 491, 528, 528, 612, 612, 831, 831, 844, 844, 863, 863, 864, 864, 874, 874, 890, 890, 910, 910, 911, 911, 920, 920, 927, 927, 982, 982, 985, 985, 1018, 1018, 1050, 1050, 1063, 1063, 1067, 1067, 1068, 1068, 1076, 1076, 1104, 1104, 1130, 1130, 1133, 1133, 1138, 1138, 1176, 1176, 1179, 1179, 1239, 1239, 1276, 1276, 1321, 1321, 1324, 1324, 1326, 1326, 1335, 1335, 1355, 1355, 1368, 1368, 1369, 1369, 1386, 1386, 1391, 1391, 1395, 1395, 1396, 1396, 1417, 1417, 1452, 1452, 1455, 1455, 1458, 1458, 1460, 1460, 1466, 1466, 1469, 1469, 1474, 1474, 1477, 1477, 1491, 1491, 1493, 1493, 1501, 1501, 1506, 1506, 2872, 2872, 2875, 2875, 2882, 2882, 2887, 2887, 2936, 2936, 2938, 2938, 2963, 2963, 2965, 2965, 2977, 2977, 2986, 2986, 3023, 3023, 3025, 3025, 3039, 3039, 3039, 3039, 3044, 3044, 3045, 3045, 3046, 3046, 3048, 3048, 3114, 3114, 3114, 3114, 3119, 3119, 3119, 3119]}, "dispersion_cm-1": {"(ζ, 0, 0)": {"ζ = 0": [0, 0, 0, 36, 44, 56, 63, 72, 76, 79, 86, 89, 93, 96, 108, 112, 116, "…", 3114, 3115, 3115, 3119, 3119, 3119, 3119], "ζ = 1/2*": [20, 27, 42, 51, 55, 59, 60, 72, 74, 80, 80, 88, 90, 96, 107, "…", 3115, 3115, 3119, 3119, 3119, 3119], "ζ = 1": [28, 47, 50, 51, 55, 67, 69, 75, 75, 83, 87, 87, 88, 90, 107, 108, 117, "…", 3114, 3114, 3119, 3119, 3119, 3119]}, "(0, ζ, 0)": {"ζ = 0": [0, 0, 0, 35, 44, 56, 63, 72, 76, 79, 84, 90, 93, 96, 106, 113, 116, "…", 3114, 3115, 3115, 3119, 3119, 3119, 3119], "ζ = 1/2*": [41, 49, 54, 58, 60, 62, 72, 72, 74, 77, 79, 79, 90, 93, 96, "…", 3115, 3118, 3119, 3119, 3119], "ζ = 1": [28, 47, 50, 51, 55, 67, 69, 75, 75, 83, 87, 87, 88, 90, 107, 108, 117, "…", 3114, 3114, 3119, 3119, 3119, 3119]}, "(0, 0, ζ)": {"ζ = 0": [0, 0, 0, 38, 44, 56, 63, 72, 76, 79, 85, 89, 93, 96, 106, 112, 116, "…", 3114, 3115, 3115, 3119, 3119, 3119, 3119], "ζ = 1/4*": [19, 19, 34, 41, 47, 54, 57, 71, 74, 77, 80, 88, 95, 99, 106, "…", 3115, 3115, 3119, 3119, 3119, 3119], "ζ = 1/2": [32, 32, 39, 39, 53, 53, 66, 66, 73, 73, 77, 77, 99, 99, 108, 108, 121, 121, 130, 130, 140, 140, 146, 146, 156, 156, 174, 174, 176, 176, "…", 3047, 3047, 3114, 3114, 3115, 3115, 3119, 3119, 3119, 3119]}}, "density_of_states": {"bin_width_cm-1": 200, "percent_of_modes": [15, 10, 5, 1, 11, 11, 12, 12, 0, 0, 0, 0, 0, 0, 10, 11]}, "mean_frequency_cm-1": 1283, "mean_frequency_by_element_cm-1": {"Mg": 301, "H": 1638, "C": 747, "O": 552}, "debye_temperature_of_the_mean_frequency_K": 2462, "widest_gap_cm-1": 1363, "branch_groups": [{"branches": 34, "range_cm-1": [0, 217], "kinetic_energy_percent": {"C": 62, "H": 22, "O": 11}}, {"branches": 14, "range_cm-1": [246, 314], "kinetic_energy_percent": {"H": 64, "C": 16, "Mg": 13}}, {"branches": 2, "range_cm-1": [331, 344], "kinetic_energy_percent": {"Mg": 50, "O": 18, "C": 18, "H": 13}}, {"branches": 4, "range_cm-1": [374, 389], "kinetic_energy_percent": {"C": 54, "H": 41}}, {"branches": 2, "range_cm-1": [426, 428], "kinetic_energy_percent": {"H": 48, "O": 31, "C": 21}}, {"branches": 2, "range_cm-1": [454, 458], "kinetic_energy_percent": {"C": 58, "H": 30}}, {"branches": 4, "range_cm-1": [483, 494], "kinetic_energy_percent": {"C": 46, "O": 28, "H": 21}}, {"branches": 2, "range_cm-1": [520, 530], "kinetic_energy_percent": {"Mg": 45, "C": 36, "H": 19}}, {"branches": 2, "range_cm-1": [611, 615], "kinetic_energy_percent": {"H": 59, "O": 22, "C": 19}}, {"branches": 2, "range_cm-1": [829, 834], "kinetic_energy_percent": {"C": 53, "O": 28, "H": 18}}, {"branches": 2, "range_cm-1": [843, 844], "kinetic_energy_percent": {"H": 53, "C": 32, "O": 15}}, {"branches": 6, "range_cm-1": [859, 880], "kinetic_energy_percent": {"C": 61, "H": 26, "O": 13}}, {"branches": 2, "range_cm-1": [889, 895], "kinetic_energy_percent": {"H": 43, "C": 39, "O": 18}}, {"branches": 8, "range_cm-1": [904, 929], "kinetic_energy_percent": {"H": 88, "C": 11}}, {"branches": 4, "range_cm-1": [982, 986], "kinetic_energy_percent": {"H": 74, "C": 26}}, {"branches": 2, "range_cm-1": [1016, 1020], "kinetic_energy_percent": {"C": 54, "H": 40}}, {"branches": 2, "range_cm-1": [1050, 1051], "kinetic_energy_percent": {"C": 51, "H": 40}}, {"branches": 8, "range_cm-1": [1062, 1080], "kinetic_energy_percent": {"C": 64, "H": 22, "O": 14}}, {"branches": 2, "range_cm-1": [1104, 1108], "kinetic_energy_percent": {"C": 54, "H": 34, "O": 12}}, {"branches": 6, "range_cm-1": [1127, 1140], "kinetic_energy_percent": {"C": 50, "H": 47}}, {"branches": 4, "range_cm-1": [1175, 1181], "kinetic_energy_percent": {"H": 61, "C": 39}}, {"branches": 2, "range_cm-1": [1238, 1240], "kinetic_energy_percent": {"H": 95}}, {"branches": 2, "range_cm-1": [1275, 1277], "kinetic_energy_percent": {"H": 86, "C": 10}}, {"branches": 8, "range_cm-1": [1319, 1337], "kinetic_energy_percent": {"H": 80, "C": 14}}, {"branches": 2, "range_cm-1": [1354, 1356], "kinetic_energy_percent": {"H": 83, "C": 13}}, {"branches": 4, "range_cm-1": [1366, 1372], "kinetic_energy_percent": {"H": 84, "C": 16}}, {"branches": 8, "range_cm-1": [1378, 1400], "kinetic_energy_percent": {"H": 80, "C": 20}}, {"branches": 2, "range_cm-1": [1416, 1419], "kinetic_energy_percent": {"H": 71, "C": 28}}, {"branches": 16, "range_cm-1": [1450, 1482], "kinetic_energy_percent": {"H": 94}}, {"branches": 8, "range_cm-1": [1488, 1508], "kinetic_energy_percent": {"H": 96}}, {"branches": 8, "range_cm-1": [2871, 2887], "kinetic_energy_percent": {"H": 95}}, {"branches": 4, "range_cm-1": [2935, 2939], "kinetic_energy_percent": {"H": 93}}, {"branches": 4, "range_cm-1": [2962, 2967], "kinetic_energy_percent": {"H": 93}}, {"branches": 4, "range_cm-1": [2976, 2987], "kinetic_energy_percent": {"H": 93}}, {"branches": 4, "range_cm-1": [3023, 3025], "kinetic_energy_percent": {"H": 94}}, {"branches": 12, "range_cm-1": [3038, 3048], "kinetic_energy_percent": {"H": 93}}, {"branches": 8, "range_cm-1": [3114, 3119], "kinetic_energy_percent": {"H": 91}}], "zero_point_energy_meV_per_atom": 238.6, "vibrational_free_energy_meV_per_atom": {"50 K": 238, "100 K": 237, "200 K": 232, "298 K": 224, "600 K": 183, "1000 K": 95}, "vibrational_entropy_J_per_K_mol_atoms": {"50 K": 1.1, "100 K": 3.0, "200 K": 6.5, "298 K": 9.3, "600 K": 17.0, "1000 K": 25.2}, "isochoric_heat_capacity_J_per_K_mol_atoms": {"50 K": 1.9, "100 K": 3.8, "200 K": 6.2, "298 K": 8.2, "600 K": 13.9, "1000 K": 18.3}, "isochoric_specific_heat_at_298_K_J_per_g_K": 1.45, "mean_on_site_force_constant_N_per_m": {"Mg": 163, "H": 218, "C": 745, "O": 445}, "rms_displacement_along_one_axis_at_298_K_Å": null, "rms_displacement_along_one_axis_at_0_K_Å": null, "rms_displacement_by_axis_at_298_K_Å": null}, "structure": {"cell": {"a": 13.954, "b": 7.131, "c": 12.205, "beta": 110.36}, "sites": [["Mg", "4e", 0, 0.2077, 0.25], ["H", "8f", 0.068, 0.2132, 0.5961], ["H", "8f", 0.0652, 0.392, 0.8344], ["H", "8f", 0.084, 0.529, 0.6254], ["H", "8f", 0.1127, 0.1512, 0.9886], ["H", "8f", 0.1329, 0.4852, 0.4633], ["H", "8f", 0.1491, 0.0272, 0.6732], ["H", "8f", 0.1567, 0.0781, 0.4704], ["H", "8f", 0.1873, 0.3164, 0.15], ["H", "8f", 0.2125, 0.279, 0.3544], ["H", "8f", 0.1986, 0.3726, 0.8939], ["H", "8f", 0.2084, 0.5478, 0.2038], ["C", "8f", 0.082, 0.0619, 0.5976], ["C", "8f", 0.0959, -0.0011, 0.4861], ["C", "8f", 0.1349, 0.4737, 0.8776], ["C", "8f", 0.1433, 0.3577, 0.304], ["C", "8f", 0.1566, 0.4259, 0.1913], ["O", "8f", 0.0038, 0.0338, 0.3877]], "relaxed_in": "r²SCAN+rVV10", "starting_structure": "a measured one from the Crystallography Open Database"}, "ground_state": {"method": "r²SCAN+rVV10", "program": "dft", "energy_above_hull_meV_per_atom": 246, "magnetic_order": "none"}, "notes_on_the_results": {"notes": ["The mode of 28 cm⁻¹ at the zone-boundary point q = (1, 0, 0) is within the calculation's noise of zero, and so might be imaginary.", "The optical frequencies at Γ are without the shift of the longitudinal modes, which takes none above the highest.", "The zone's boundary is listed only where a wave doubles the cell. The softest mode there has 60% of its kinetic energy on C, 18% on O and 12% on H, and moves the atoms mostly along c. H moves furthest.", "A mode at Γ or on the zone's boundary is too soft, beside the calculation's noise, to be sure of its frequency or that it's real, so the displacements are unsettled and may be far off, and the sums at 50 to 200 K are less sure than the rest.", "The remaining notes are on the crystal's structure and ground state.", "Its volume ends 6% smaller than in the measured structure from which it began. The calculation leaves out thermal and zero-point expansion."]}, "run_times": {"this_property": ["r²SCAN+rVV10 single point, 476 runs: from 9 s (70 atoms, 24 k-points) to 61 s (140 atoms, 12 k-points) on 16 vCPUs, summing to 3.3 h.", "r²SCAN DFPT permittivity and Born charges with their ground state (70 atoms, 24 k-points, further k-points of its own for the field's response): 31 s on 16 vCPUs (Intel Xeon).", "phonopy, phonon spectrum and thermal properties from given force constants (70 atoms): 1.7 min on 4 vCPUs (Intel Xeon).", "phonopy, phonon density of states from given force constants (70 atoms): 26 s on 4 vCPUs (Intel Xeon).", "phonopy, phonon dispersion from given force constants (70 atoms): 5 s on 4 vCPUs (Intel Xeon).", "Together these used 53 vCPU-hours."]}}